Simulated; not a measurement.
{"formula": "Gd2SiO5", "space_group": "C2/c", "property": "vacancy", "of": {"defect": "Gd vacancy", "site": ["Gd", "8f", 0.0369, 0.246, 0.4641], "charge": 0}, "method": {"name": "r²SCAN supercell, relaxed in a fixed cell", "program": "dft", "known_error": "In 25 pure metals the vacancy's energy was 0.3 eV from the measured one on average and up to 1.1 eV off, and five vacancies other than O's in compounds with a gap were 0.2 to 1.1 eV too low; no alloy or metallic compound was checked, and of magnetic compounds only two oxides, whose O vacancies were 0.3 and 0.9 eV too high."}, "notes": ["It is in an antiferromagnetic supercell of 96 atoms that repeats every 10.6 Å.", "In the compound the chemical potential of Gd is at most its element's, and wherever it is lower, the vacancy costs less by as much.", "Only the neutral defect was calculated, though in a crystal with a gap a charged one may cost less.", "An element's sites are numbered in the order in which the structure lists them.", "The remaining notes are on the crystal's structure and ground state.", "The gap in r²SCAN is typically 20 to 30% too narrow, by our tests.", "r²SCAN can choose the wrong magnetic order, or give one to a crystal that really has none."], "caution": "Some of these results are doubtful; see the notes after them.", "structure": {"cell": {"a": 14.57, "b": 6.811, "c": 10.578, "beta": 122.15}, "sites": [["Gd", "8f", 0.0369, 0.246, 0.4641], ["Gd", "8f", 0.1422, 0.1253, 0.8338], ["Si", "8f", 0.1806, 0.4102, 0.3089], ["O", "8f", 0.0181, 0.0947, 0.8978], ["O", "8f", 0.0909, 0.4966, 0.6465], ["O", "8f", 0.1186, 0.2138, 0.3174], ["O", "8f", 0.1987, 0.4367, 0.9388], ["O", "8f", 0.2049, 0.1433, 0.6729]], "relaxed_in": "r²SCAN", "starting_structure": "a calculated one from the Open Quantum Materials Database"}, "values": {"formation_energy_with_its_atom_put_in_its_element_eV": 13.38, "the_same_with_no_atom_moved_eV": 16.03, "element_as": "ferromagnetic hcp Gd (space group P6_3/mmc)", "change_of_net_moment_muB": 6.0}, "ground_state": {"method": "r²SCAN", "program": "dft", "energy_above_hull_meV_per_atom": 0, "magnetic_order": "antiferromagnetic"}, "notes_on_the_results": {"notes": ["Of the sites that DFT relaxed, the cheapest is Gd1.", "Relaxing moves the nearest atoms: 7 O by between 0.30 Å inwards and 0.38 Å outwards. That counts only the distance from the site, and the whole move is up to 1.08 Å. The distances that shorten by 0.4 Å or more, to under 3.6 Å, are 1 Gd–O from 3.31 to 2.52 Å, 1 Gd–O from 3.05 to 2.53 Å, 1 O–O from 2.80 to 1.33 Å, 1 Gd–O from 4.23 to 3.44 Å and 1 O–O from 3.95 to 3.42 Å. One further Gd atom moves by 0.6 Å.", "The crystal's gap in r²SCAN is 4.90 eV, and the vacancy leaves 1.0 empty states in it, about 1.1 eV above the valence band, and 5.0 empty states in it, about 4.5 eV above the valence band. Further empty levels lie down to about 0.3 eV under the conduction band, and its filled levels lie up to about 0.1 eV above the valence band.", "Many real oxides, nitrides and halides trap a hole on one or two anions beside a cation's vacancy, and a functional without exact exchange tends to spread it. So such a vacancy's empty levels may lie much deeper in the gap, and nothing here shows that it is a shallow acceptor.", "A learned potential (PET-OMat) gave DFT its first guesses. It also pushed the atoms around this vacancy to look for other minima, and the lowest that it reached in that way led DFT to the form that counts. Such a search can miss a still lower one. Eight further starting structures for DFT, on one of the sites, had a new bond between two of the vacancy's anions, or one anion moved into the empty site. Those gave no clearly lower form. Also relaxed: Gd2 from its first guess, 1.05 eV higher (its largest move is O's 0.48 Å and its shortest new contact is O–O at 2.36 Å); Gd2 from the undistorted crystal, 1.18 eV higher (its largest move is O's 0.51 Å and its shortest new contact is O–O at 2.34 Å); Gd1 from its first guess, 1.20 eV higher (its largest move is O's 0.48 Å and its shortest new contact is Gd–O at 2.79 Å); Gd1 from the undistorted crystal, 1.22 eV higher; Gd1 from a starting structure with an anion in the empty site, 2.13 eV higher; Gd1 from a starting structure with bonded anions, 2.56 eV higher; Gd1 from a starting structure with an anion in the empty site, 2.66 eV higher; Gd1 from a starting structure with an anion in the empty site, 2.78 eV higher; Gd1 from a starting structure with an anion in the empty site, 4.04 eV higher."]}, "run_times": {"this_property": ["The learned potential PET-OMat, relaxations of a supercell with a vacancy (95 atoms, 2 defect positions): 2.8 min on 16 vCPUs (AMD EPYC).", "r²SCAN relaxation in a fixed cell, 14 runs (4 k-points, spin-polarised): from 1.9 min (96 atoms, 8 steps) to 4.0 min (95 atoms, 20 steps) on 16 vCPUs (AMD EPYC), summing to 39 min.", "r²SCAN single point, 5 runs (spin-polarised): from 29 s (32 atoms, 48 k-points) to 2.0 min (95 atoms, 16 k-points) on 16 vCPUs (AMD EPYC), summing to 5.5 min.", "r²SCAN single point (32 atoms, 12 k-points, spin-polarised): 34 s on 4 vCPUs (AMD EPYC).", "Together these used 13 vCPU-hours.", "Its runs, timed or not, include those on the perfect crystal, but not any shared ones behind its element's energy."]}}